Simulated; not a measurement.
{"formula": "AgNiInF6", "space_group": "P-31c", "property": "electronic permittivity and Born charges", "method": {"name": "HSE06 perturbation theory, with the ions held, on the structure from r²SCAN+U (U = 2.4 eV on Ni), in its magnetic order", "program": "dft", "known_error": "In our tests of HSE06 on 15 magnetic insulators, beside four in which it gave no value or didn't finish, the electronic permittivity was typically 6% from the measured one, and no crystal's mean error was much over 10%, except in two compounds of Eu, whose values were 20 and 51% too high."}, "notes": ["The indices and the reflectance, at normal incidence, hold well below the gap and above the vibrations, and the polarisability is by Clausius and Mossotti's relation. A single permittivity is a mean over directions, and the single index and the reflectance follow from the mean electronic permittivity. The principal indices are listed lowest first, and the birefringence is their spread.", "Tensors have x along a and y in the plane of a and b, and a Born tensor is that of the atom at its site's listed position, with a row for each direction of the field.", "The structure's stability wasn't tested in HSE06.", "The remaining notes are on the crystal's structure and ground state.", "In our tests on five chlorides and bromides, the gap in r²SCAN with a U was up to 1.5 eV too narrow. We have tested no fluoride, whose gap may be several eV too narrow.", "r²SCAN+U can choose the wrong magnetic order, or give one to a crystal that really has none."], "caution": "The crystal's structure or ground state is in some doubt; see the notes after the results.", "values": {"electronic_permittivity": 2.31, "refractive_index": 1.52, "principal_refractive_indices": [1.489, 1.536, 1.536], "birefringence": 0.047, "reflectance_below_the_gap": 0.043, "electronic_polarisability_Å3_per_formula_unit": 9.46, "electronic_permittivity_tensor": [[2.36, 0, 0], [0, 2.36, 0], [0, 0, 2.22]], "born_charges_e": [{"site": "Ag", "mean": 1.38, "tensor": [[1.35, -0.03, 0], [0.03, 1.35, 0], [0, 0, 1.45]]}, {"site": "Ni", "mean": 2.05, "tensor": [[2.23, 0, 0], [0, 2.23, 0], [0, 0, 1.68]]}, {"site": "In", "mean": 3.12, "tensor": [[3.34, 0, 0], [0, 3.34, 0], [0, 0, 2.67]]}, {"site": "F", "mean": -1.09, "tensor": [[-1.24, -0.15, 0.15], [-0.13, -1.06, -0.29], [0.19, -0.28, -0.97]]}]}, "structure": {"cell": {"a": 5.473, "c": 10.052}, "sites": [["Ag", "2b", 0, 0, 0], ["Ni", "2c", "1/3", "2/3", 0.25], ["In", "2d", "2/3", "1/3", 0.25], ["F", "12i", 0.0103, 0.3723, 0.1417]], "relaxed_in": "r²SCAN+U (U = 2.4 eV on Ni)", "starting_structure": "a calculated one from the Alexandria database"}, "ground_state": {"method": "r²SCAN+U", "program": "dft", "energy_above_hull_meV_per_atom": 39, "magnetic_order": "antiferromagnetic", "kind_of_order_is_decided_in_this_method": false}, "notes_on_the_results": {"notes": ["The remaining notes are on the crystal's structure and ground state.", "The magnetic order is undecided, since the lowest states are too close to rank with confidence.", "The gap depends on the order: in r²SCAN+U and on the same k-points, another state, with a net moment of 2.0 μB per formula unit, has a gap that is 0.06 eV narrower."]}, "run_times": {"this_property": ["HSE06 single point (18 atoms, 32 k-points, spin-polarised): 1.9 min on 16 vCPUs (Intel Xeon).", "HSE06 DFPT permittivity and Born charges with their ground state (18 atoms, 32 k-points, further k-points of its own for the field's response, spin-polarised): 12 min on 32 vCPUs (Intel Xeon).", "Together these used 7.0 vCPU-hours."]}}